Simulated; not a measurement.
{"formula": "RbIn2PaBr8", "space_group": "P2/m", "property": "band gap", "method": {"name": "HSE06, without phonons or spin–orbit coupling, but for the values that name the coupling", "program": "dft", "known_error": "In our three tests on gaps that end in an empty f level, HSE06 without spin–orbit coupling lay 0 to 1.1 eV above the measured optical gap."}, "notes": ["HSE06's band edges were sought on its k-mesh, at points where the ground state's bands lie at or near their edges, and where its own levels pointed to a narrower gap. So a place that symmetry doesn't fix is usually taken from those bands, and is only rough.", "The change that spin–orbit coupling makes to the gap is from HSE06 made self-consistent with it.", "Coordinates of k are in the reciprocal axes of the conventional cell.", "The remaining notes are on the crystal's structure and ground state.", "Few compounds of Pa have been made, so a missing competing phase is likelier than usual."], "caution": "The crystal's structure or ground state is in some doubt; see the notes after the results.", "values": {"band_gap_eV": 1.62, "gap_type": "indirect", "valence_top_at": "near k = (0.21, 0, −0.29)", "conduction_bottom_at": "zone-boundary point k = (0.5, 0, −0.5)", "least_direct_gap_eV": 1.65, "least_direct_gap_at": "Γ", "band_gap_with_spin_orbit_eV": 1.42, "gap_type_with_spin_orbit": "indirect, but nearly direct", "least_direct_gap_with_spin_orbit_eV": 1.45}, "structure": {"cell": {"a": 6.276, "b": 9.851, "c": 7.766, "beta": 110.36}, "sites": [["Rb", "1a", 0, 0, 0], ["In", "2l", 0.5, 0.2224, 0.5], ["Pa", "1b", 0, 0.5, 0], ["Br", "2m", 0.5658, 0, 0.2684], ["Br", "2n", 0.4401, 0.5, 0.2131], ["Br", "4o", 0.0498, 0.3002, 0.7717]], "relaxed_in": "r²SCAN+rVV10", "starting_structure": "a calculated one from the Alexandria database"}, "ground_state": {"method": "r²SCAN+rVV10", "program": "dft", "energy_above_hull_meV_per_atom": 79, "band_gap_eV": 0.76, "band_gap_with_spin_orbit_eV": 0.61, "magnetic_order": "none"}, "notes_on_the_results": {"notes": ["At their nearest, the two edges' k-points lie 0.30 Å⁻¹ apart.", "The coupling changes the ground state's gap by at most a third, and on average narrows its direct gaps by under a third of the least one, so the bands are taken not to be inverted by it.", "The remaining notes are on the crystal's structure and ground state.", "The crystal's relaxation moved far from the starting structure.", "The crystal's strongest bonds, judged by their lengths, formed layers before its relaxation, and now form a three-dimensional network."]}, "run_times": {"this_property": ["HSE06 single point with band energies (12 atoms, 40 k-points, bands at 5 k-points): 2.0 min on 32 vCPUs (Intel Xeon).", "HSE06 single point with band energies, 2 runs (12 atoms, bands at 7 k-points): 74 s (12 k-points) and 99 s (20 k-points) on 16 vCPUs (AMD EPYC).", "HSE06+SOC single point with band energies (12 atoms, 20 k-points, bands at 3 k-points): 13 min on 32 vCPUs (AMD EPYC).", "Together these used 8.8 vCPU-hours."]}}